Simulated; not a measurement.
{"material": "amorphous SiO₂/largely crystalline HfO₂ with an oxide layer of 50% Li and 50% Sr", "family": "dipole layers between amorphous silica and largely crystalline hafnia", "design": {"dopant": "Sr", "codopant": "Li", "share": 50}, "added_cations_1e14_per_cm2": {"Li": 3.63, "Sr": 3.63}, "method": "Learned potentials made this structure. NEP89 quenched the two films, and PET-MAD relaxed them, and then, with every mass set to 25 u, melted the middle of the stack at 5000 K, held it at 3200 K for 4.5 ps, cooled it to 1400 K in 9 ps and then to 100 K, and relaxed it. r²SCAN at 500 eV (PAW, Γ point, dipole correction) then relaxed it for up to 12 steps, towards 0.12 eV/Å. Atoms tagged 0 stayed where the potentials put them, and those tagged 2 moved as one body. The undoped stacks' and crystalline oxides' values were calculated beforehand in the DFT code, with the same PAW files. A threshold shift is the vacuum step of a blank, which is the same stack with a layer of HfO₂, less this stack's.", "check_against_measurements": "This method missed its check: for six elements, differences between mean shifts were 0.32 V off, where 0.25 was allowed and predicting no change gives 0.44. That supports a large change's direction, and not its size. The other quantities are unchecked. No measured shift was compared for Li. Measured with Sr alone, in other stacks: the most negative of five caps of unknown dose (Kirsch et al., Applied Physics Letters, 2008), whose shifts were 0.25 to 0.6 V in size (Sivasubramani et al., VLSI Symposium 2007).", "limits": "There is no silicon channel, gate metal or fixed charge, and the layer was put at the interface by hand. The potentials have no explicit long-range electrostatics. PET-MAD's energies favour large dipoles more than r²SCAN's do, so it probably exaggerates differences between layers. The slab's free faces can set its gap. The melt's height is fixed by an assumed volume for each oxide, which the added thickness mostly repeats.", "note": "This is one small glass. Its step scatters from glass to glass by 0.6 to 1.2 V, depending on the layer, so only the mean of many is a prediction. A state's shares are as the DFT code divides it among the atoms, and another division would give other shares.", "zero_of_the_shifts": "The blank only adds HfO₂ to HfO₂, which should shift nothing, yet its vacuum step lies 0.26 ± 0.05 V from that of the stack with no layer, for an unknown cause. So the zero of these shifts is unsure by about that much, and those from the blank were mostly more negative than the measured ones.", "threshold_shift_of_all_cells_V": {"mean": -0.884, "standard_error": 0.082, "cells": 128, "mean_from_the_stack_with_no_layer": -0.619}, "r2SCAN": {"vacuum_step_hafnia_less_silica_eV": -1.195, "slab_gap_eV": 3.598, "highest_filled_state_shares": {"O": 0.94, "Si": 0.04, "Hf": 0.0, "Sr": 0.0, "Li": 0.01}, "lowest_empty_state_shares": {"O": 0.4, "Si": 0.0, "Hf": 0.6, "Sr": 0.0, "Li": 0.0}, "threshold_shift_V": 0.421, "largest_force_left_eV_per_angstrom": 0.452, "dopants": {"Li": {"effective_coordination_number": 3.29, "oxygen_bond_angstrom": 1.963, "share_of_its_oxygens_on_Si": 0.71, "share_of_its_oxygens_on_Hf": 0.5}, "Sr": {"effective_coordination_number": 5.58, "oxygen_bond_angstrom": 2.54, "share_of_its_oxygens_on_Si": 0.41, "share_of_its_oxygens_on_Hf": 0.65}}, "Si_O_Si_bridges": 43, "oxygens_on_one_Si": 10, "O_O_bonds": 0}, "structure_from_the_learned_potentials": {"cell_angstrom": [10.5, 10.5, 28.0], "elements": "O O O O O O Si O O O O Si O Si O O O O O O Si Si O O O Si O O Si Si O O Si O O O Si Si O O O Si O Si O Si O O O O O Si Si Si O O Si Si O Si O Si O Si O O O Si O O O Si O O O Hf O O O Hf Hf Hf O O O Hf Hf O O O O O O O O O O O Hf O O Hf O Hf O Hf O O Hf Hf O O Hf O O Hf Hf Hf O O O O O Hf Hf Hf O O O O O O Hf O O O Hf Hf O O Hf Hf O O O O Sr Sr Li Li O Li Sr O Sr Li O O", "tags": "10001101011011010100010001101011110100110100101110011000110110110010001012112222121121221212222111111221211221212112211222212111121221121112221211111111111111", "positions_angstrom": [[1.134, 7.516, 12.24], [0.661, 9.747, 8.021], [6.392, 0.08, 5.756], [7.056, 6.276, 7.645], [7.621, 1.982, 11.832], [6.536, 4.507, 9.54], [3.548, 4.322, 8.267], [10.155, 1.618, 12.48], [1.014, 5.761, 5.398], [2.092, 8.443, 9.814], [5.215, 8.374, 12.941], [2.032, 4.522, 5.696], [3.445, 7.042, 11.532], [6.414, 9.318, 9.78], [0.21, 8.219, 5.902], [8.393, 2.236, 9.294], [8.786, 9.761, 6.745], [3.966, 5.31, 9.479], [6.623, 9.384, 8.17], [3.448, 2.837, 8.915], [7.683, 5.137, 8.576], [4.334, 3.3, 12.937], [4.848, 4.446, 7.298], [6.923, 8.059, 5.82], [3.56, 4.6, 5.045], [10.272, 6.477, 9.408], [2.834, 3.928, 13.385], [0.083, 6.417, 7.809], [1.704, 9.912, 9.277], [8.781, 2.547, 7.77], [4.908, 8.814, 10.26], [1.195, 5.988, 10.101], [10.28, 0.296, 11.499], [4.101, 1.73, 12.869], [0.452, 0.403, 5.642], [8.649, 3.897, 13.276], [10.4, 6.648, 6.199], [6.131, 1.59, 6.323], [9.983, 7.813, 10.327], [5.827, 6.362, 11.164], [1.228, 3.154, 5.248], [1.998, 7.212, 10.868], [7.602, 1.926, 6.882], [0.953, 1.858, 6.209], [7.385, 8.484, 10.665], [5.069, 4.354, 5.691], [8.836, 5.705, 9.628], [10.16, 9.517, 12.48], [2.404, 1.537, 17.224], [2.431, 1.623, 6.818], [10.278, 2.245, 7.263], [8.731, 2.327, 12.997], [7.813, 1.24, 10.417], [3.51, 1.493, 8.01], [5.62, 2.829, 5.371], [5.017, 1.381, 7.476], [4.954, 7.735, 11.503], [5.266, 5.009, 10.442], [8.871, 6.285, 5.712], [2.258, 4.95, 14.561], [1.099, 0.255, 10.554], [7.275, 6.494, 6.054], [0.656, 5.32, 14.671], [10.049, 7.96, 11.99], [2.263, 4.556, 7.309], [8.531, 4.134, 7.638], [6.41, 0.459, 10.192], [10.399, 9.663, 6.575], [6.222, 5.468, 5.299], [3.064, 0.186, 8.82], [9.026, 0.193, 10.514], [7.186, 9.444, 6.635], [7.576, 1.366, 19.263], [4.108, 10.185, 22.943], [3.763, 10.349, 15.388], [9.381, 7.675, 18.86], [9.344, 2.539, 20.941], [7.604, 7.745, 22.897], [7.61, 10.188, 22.946], [5.855, 3.786, 22.525], [5.908, 2.738, 18.714], [7.607, 1.128, 21.42], [9.473, 6.435, 17.252], [7.667, 3.857, 18.959], [4.106, 2.492, 22.893], [0.804, 0.156, 17.457], [4.11, 6.373, 21.42], [9.357, 0.009, 21.132], [2.264, 4.021, 15.947], [4.105, 4.936, 22.951], [7.894, 9.631, 15.868], [2.35, 2.532, 20.94], [0.61, 4.932, 22.955], [9.352, 7.786, 20.94], [5.859, 0.01, 21.128], [2.647, 9.467, 17.923], [7.629, 6.477, 19.285], [4.137, 3.827, 18.654], [2.476, 2.727, 18.863], [5.53, 9.384, 17.763], [0.793, 3.83, 18.443], [5.86, 9.038, 22.518], [5.853, 2.536, 20.937], [0.516, 5.048, 16.809], [7.605, 4.937, 22.955], [9.358, 2.615, 18.692], [6.249, 6.715, 17.128], [0.6, 2.49, 22.896], [9.354, 3.787, 22.53], [5.999, 7.775, 18.788], [5.859, 5.257, 21.136], [4.134, 1.324, 19.269], [7.607, 6.376, 21.425], [4.099, 6.967, 19.135], [5.48, 3.728, 14.029], [2.361, 9.034, 22.518], [0.611, 6.37, 21.423], [7.43, 10.486, 17.52], [7.782, 5.468, 15.258], [2.366, 7.782, 20.933], [7.6, 2.494, 22.898], [4.114, 7.743, 22.891], [9.358, 5.26, 21.143], [2.171, 7.701, 18.747], [4.107, 1.124, 21.418], [7.733, 5.284, 17.433], [0.663, 0.05, 15.538], [0.563, 6.6, 19.424], [0.638, 1.39, 19.275], [0.616, 7.741, 22.89], [9.331, 1.01, 17.407], [2.359, 5.254, 21.133], [9.358, 9.039, 22.523], [0.286, 8.939, 18.349], [8.186, 1.776, 14.43], [0.608, 10.181, 22.949], [7.213, 3.615, 14.943], [4.108, 0.22, 17.239], [9.244, 3.814, 16.913], [2.355, 0.006, 21.129], [0.606, 1.122, 21.422], [2.356, 3.786, 22.526], [1.939, 6.46, 17.237], [5.86, 7.785, 20.933], [6.323, 3.87, 16.812], [8.964, 7.12, 12.779], [7.173, 7.814, 14.539], [4.213, 5.411, 16.82], [7.8, 6.816, 11.147], [9.254, 0.338, 15.271], [4.821, 3.916, 11.51], [5.226, 0.569, 12.005], [2.932, 8.434, 14.128], [5.885, 1.364, 17.191], [2.254, 1.636, 14.637], [9.416, 5.503, 13.837], [3.257, 6.19, 14.67], [7.809, 8.983, 18.809]]}, "structure_after_r2SCAN": {"cell_angstrom": [10.5, 10.5, 28.0], "elements": "O O O O O O Si O O O O Si O Si O O O O O O Si Si O O O Si O O Si Si O O Si O O O Si Si O O O Si O Si O Si O O O O O Si Si Si O O Si Si O Si O Si O Si O O O Si O O O Si O O O Hf O O O Hf Hf Hf O O O Hf Hf O O O O O O O O O O O Hf O O Hf O Hf O Hf O O Hf Hf O O Hf O O Hf Hf Hf O O O O O Hf Hf Hf O O O O O O Hf O O O Hf Hf O O Hf Hf O O O O Sr Sr Li Li O Li Sr O Sr Li O O", "tags": "10001101011011010100010001101011110100110100101110011000110110110010001012112222121121221212222111111221211221212112211222212111121221121112221211111111111111", "positions_angstrom": [[1.156, 7.634, 12.146], [0.661, 9.747, 8.021], [6.392, 0.08, 5.756], [7.056, 6.276, 7.645], [7.838, 1.833, 11.82], [6.535, 4.501, 9.507], [3.548, 4.322, 8.267], [10.407, 1.513, 12.381], [1.014, 5.761, 5.398], [2.168, 8.296, 9.623], [5.254, 8.399, 12.876], [2.032, 4.522, 5.696], [3.447, 7.008, 11.495], [6.443, 9.321, 9.786], [0.21, 8.219, 5.902], [8.412, 2.288, 9.3], [8.786, 9.761, 6.745], [3.965, 5.324, 9.468], [6.623, 9.384, 8.17], [3.448, 2.837, 8.915], [7.683, 5.137, 8.576], [4.496, 3.141, 12.806], [4.848, 4.446, 7.298], [6.923, 8.059, 5.82], [3.56, 4.6, 5.045], [10.273, 6.462, 9.396], [2.979, 3.72, 13.272], [0.083, 6.417, 7.809], [1.769, 9.805, 9.219], [8.781, 2.547, 7.77], [4.954, 8.743, 10.202], [1.154, 5.94, 10.139], [10.347, 0.191, 11.392], [4.294, 1.575, 12.795], [0.452, 0.403, 5.642], [8.934, 3.804, 13.081], [10.4, 6.648, 6.199], [6.131, 1.59, 6.323], [10.011, 7.85, 10.233], [5.826, 6.322, 11.182], [1.228, 3.154, 5.248], [2.021, 7.188, 10.807], [7.602, 1.926, 6.882], [0.953, 1.858, 6.209], [7.443, 8.475, 10.645], [5.069, 4.354, 5.691], [8.831, 5.713, 9.626], [9.983, 9.49, 12.434], [2.76, 1.423, 16.736], [2.431, 1.623, 6.818], [10.278, 2.245, 7.263], [8.996, 2.23, 12.889], [7.899, 1.185, 10.354], [3.51, 1.493, 8.01], [5.62, 2.829, 5.371], [5.017, 1.381, 7.476], [4.94, 7.712, 11.475], [5.275, 4.993, 10.409], [8.871, 6.285, 5.712], [2.552, 4.844, 14.403], [1.233, 0.009, 10.605], [7.275, 6.494, 6.054], [0.999, 5.354, 14.533], [10.041, 7.938, 11.895], [2.263, 4.556, 7.309], [8.531, 4.134, 7.638], [6.513, 0.444, 10.109], [10.399, 9.663, 6.575], [6.222, 5.468, 5.299], [3.064, 0.186, 8.82], [9.186, 0.201, 10.306], [7.186, 9.444, 6.635], [7.98, 1.249, 18.809], [4.552, 10.047, 22.492], [4.12, 10.217, 14.91], [9.795, 7.654, 18.435], [9.788, 2.4, 20.49], [8.048, 7.607, 22.446], [8.054, 10.05, 22.494], [6.299, 3.648, 22.074], [6.333, 2.621, 18.311], [8.051, 0.99, 20.969], [9.826, 6.482, 16.808], [8.087, 3.758, 18.615], [4.549, 2.354, 22.441], [1.21, 0.026, 17.096], [4.554, 6.234, 20.968], [9.801, -0.13, 20.68], [2.576, 4.027, 15.865], [4.548, 4.798, 22.5], [8.288, 9.441, 15.423], [2.794, 2.394, 20.489], [1.054, 4.794, 22.504], [9.796, 7.648, 20.489], [6.303, -0.129, 20.677], [3.097, 9.398, 17.439], [8.064, 6.426, 18.864], [4.547, 3.718, 18.299], [2.894, 2.615, 18.406], [5.95, 9.35, 17.305], [1.2, 3.743, 18.233], [6.304, 8.899, 22.066], [6.297, 2.398, 20.486], [0.944, 5.131, 16.733], [8.049, 4.799, 22.504], [9.793, 2.534, 18.302], [6.649, 6.673, 16.737], [1.044, 2.352, 22.445], [9.798, 3.649, 22.079], [6.432, 7.765, 18.353], [6.303, 5.118, 20.684], [4.555, 1.2, 18.786], [8.051, 6.238, 20.974], [4.541, 6.902, 18.691], [5.642, 3.628, 13.87], [2.805, 8.896, 22.067], [1.055, 6.232, 20.972], [7.872, 10.442, 16.992], [8.054, 5.332, 14.97], [2.81, 7.643, 20.482], [8.044, 2.356, 22.447], [4.558, 7.605, 22.44], [9.802, 5.122, 20.692], [2.626, 7.693, 18.352], [4.551, 0.985, 20.967], [8.15, 5.214, 17.089], [1.059, -0.428, 15.199], [1.006, 6.41, 18.876], [1.096, 1.265, 18.85], [1.059, 7.602, 22.439], [9.792, 0.933, 16.998], [2.802, 5.116, 20.682], [9.802, 8.901, 22.072], [0.786, 8.907, 18.18], [8.485, 1.701, 14.341], [1.052, 10.043, 22.498], [7.421, 3.504, 14.671], [4.532, 0.176, 16.731], [9.725, 3.842, 16.658], [2.799, -0.132, 20.678], [1.05, 0.984, 20.971], [2.8, 3.648, 22.074], [2.392, 6.658, 16.711], [6.304, 7.647, 20.482], [6.676, 3.824, 16.556], [9.038, 6.979, 12.644], [7.222, 7.626, 14.314], [4.638, 5.343, 16.504], [7.79, 6.769, 11.106], [9.711, -0.21, 14.585], [4.882, 3.808, 11.389], [5.117, -0.142, 13.142], [2.665, 8.17, 14.431], [6.319, 1.315, 16.672], [2.34, 1.444, 14.202], [9.667, 5.422, 13.713], [3.639, 6.003, 14.359], [8.251, 8.939, 18.31]]}, "run_times": ["melt and quench of 2 cells with the learned potential PET-MAD, 64 runs (158 atoms): 2,682 to 5,552 s each on 4 vCPUs (AMD EPYC, Intel Xeon).", "r²SCAN relaxation, 128 runs (158 atoms): 75 to 1,528 s each on 16 vCPUs (AMD EPYC, Intel Xeon).", "HSE06 single point, 4 runs (158 atoms): 374 to 922 s each on 16 vCPUs (AMD EPYC, Intel Xeon)."]}